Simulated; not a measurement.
{"formula": "Ca3LaPt8", "space_group": "P3m1", "property": "electric field gradients and quadrupole couplings", "method": {"name": "r²SCAN", "program": "dft", "known_error": "These runs use's own PAW data, which differ from the ground state's."}, "notes": ["The gradients are for atoms at rest. Vzz is the tensor's principal value of largest size. A coupling is the size of eQVzz/h, for the isotope's tabulated quadrupole moment Q (Stone, IAEA, INDC(NDS)-0833, 2021). A site's number counts its element's sites in the structure's order.", "Spin–orbit coupling is left out, which can move the gradients at and beside Pt. In our tests it moved some heavy elements' by next to nothing, and Bi's in Bi₂Se₃ by over half."], "caution": "Some of these results are doubtful; see the notes after them.", "values": {"sites": {"Ca1": {"Vzz_1e21_V_per_m2": 0.22, "asymmetry": 0.0, "isotope": "43Ca", "quadrupole_coupling_size_MHz": 0.217, "highest_NQR_line_MHz": 0.046}, "Ca2": {"Vzz_1e21_V_per_m2": -0.14, "asymmetry": 0.0, "isotope": "43Ca", "quadrupole_coupling_size_MHz": 0.14, "highest_NQR_line_MHz": 0.03}, "Ca3": {"Vzz_1e21_V_per_m2": -0.16, "asymmetry": 0.0, "isotope": "43Ca", "quadrupole_coupling_size_MHz": 0.155, "highest_NQR_line_MHz": 0.033}, "La": {"Vzz_1e21_V_per_m2": 0.63, "asymmetry": 0.0, "isotope": "139La", "quadrupole_coupling_size_MHz": 3.15, "highest_NQR_line_MHz": 0.675}, "Pt1": {"Vzz_1e21_V_per_m2": -13.9, "asymmetry": 0.0, "Vzz_axis": "along c"}, "Pt2": {"Vzz_1e21_V_per_m2": -18.8, "asymmetry": 0.0, "Vzz_axis": "along c"}, "Pt3": {"Vzz_1e21_V_per_m2": -23.2, "asymmetry": 0.43, "Vzz_axis": "at right angles to c"}, "Pt4": {"Vzz_1e21_V_per_m2": -25.5, "asymmetry": 0.53, "Vzz_axis": "at right angles to c"}}}, "structure": {"cell": {"a": 5.437, "c": 8.971}, "sites": [["Ca", "1a", 0, 0, 0], ["Ca", "1a", 0, 0, 0.3624], ["Ca", "1b", "1/3", "2/3", 0.48], ["La", "1b", "1/3", "2/3", 0.8544], ["Pt", "1c", "2/3", "1/3", 0.4242], ["Pt", "1c", "2/3", "1/3", 0.9256], ["Pt", "3d", 0.4982, 0.5018, 0.1757], ["Pt", "3d", 0.8354, 0.1646, 0.6731]], "relaxed_in": "r²SCAN", "starting_structure": "a calculated one from the Alexandria database"}, "ground_state": {"method": "r²SCAN", "program": "dft", "energy_above_hull_meV_per_atom": 66, "magnetic_order": "none"}, "notes_on_the_results": {"notes": ["By Löwdin's projections in the DFT code, Pt2's d orbitals hold 9.05 electrons, and dxy + dx²−y² − (dxz + dyz)/2 − dz² is +0.13, with z along the axis of Vzz; Pt3's d orbitals hold 9.04 electrons, and dxy + dx²−y² − (dxz + dyz)/2 − dz² is +0.14, with z along the axis of Vzz; Pt4's d orbitals hold 9.02 electrons, and dxy + dx²−y² − (dxz + dyz)/2 − dz² is +0.11, with z along the axis of Vzz. These counts move charge from anions to cations, so they compare only between sites with like neighbours, and to about 0.03 electron. A positive imbalance makes Vzz more positive, but uneven p orbitals, which aren't counted, often outweigh it.", "The gradient at Pt1, Pt2, Pt3 and Pt4 is what is left of large parts that cancel.", "At Ca1, Ca2, Ca3 and La, a coarser mesh of k-points may change the gradient by up to a quarter, or by 0.04 × 10²¹ V/m² where it is small.", "We haven't compared a gradient at Pt1, Pt2, Pt3 and Pt4 with measurement, so the known error doesn't cover it.", "The remaining notes are on the crystal's structure and ground state.", "Another structure of this formula, one built by analogy with a form of Ca₃LaPd₈, in space group R3m, lies 63 meV per atom below the crystal."]}, "run_times": {"this_property": ["r²SCAN single point with electric field gradients (12 atoms, 972 k-points): 4.7 min on 4 vCPUs (Intel Xeon).", "r²SCAN single point with electric field gradients on a coarser k-mesh as a check (12 atoms, 450 k-points): 51 s on 4 vCPUs (Intel Xeon).", "r²SCAN single point (12 atoms, 450 k-points): 62 s on 4 vCPUs (Intel Xeon).", "Together these used 26 vCPU-minutes."]}}